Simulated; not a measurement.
{"formula": "Sr2TaN3", "space_group": "C2/c", "property": "phonon spectrum", "method": {"name": "harmonic phonons by finite displacements in r²SCAN", "program": "The DFT code for the forces and phonopy 4.13 for the interpolation, with our own scripts for the force constants and sums", "known_error": "In our tests of r²SCAN on insulators without moments, the highest optical frequency at Γ, without any longitudinal shift, was typically 1.3% from the measured one (91 crystals) and the entropy at 298 K 1.2% (62), with nine in ten within about 6 and 4%, but one soft polar mode was 30% too low."}, "notes": ["The force constants are from frozen waves at 6 distinct wavevectors, on a superlattice that is at least 12 Å across.", "The LO–TO splitting is from Born charges and ε∞ found by perturbation theory with r²SCAN.", "The optical frequencies at Γ are without the shift of the longitudinal modes.", "The sums over the modes are given whether or not the crystal survives to each temperature, and leave out anharmonicity and thermal expansion.", "An instability between the calculated wavevectors could be missed, as could a weak one to a uniform strain.", "The Debye temperature is that of a Debye spectrum with the same mean frequency, and can lie far from the usual one, which rests on the sound waves.", "The dispersion's lines are in the reciprocal axes of the conventional cell, and run from Γ up to the wave that doubles the primitive cell. A point with * is interpolated, which is least sure for the lowest branches, and can make a real mode imaginary. At ζ = 0 the longitudinal modes have their shift for that direction.", "Wavevectors q are in the reciprocal axes of the conventional cell.", "The values leave out spin–orbit coupling.", "The remaining notes are on the crystal's structure and ground state.", "The gap in r²SCAN is typically 20 to 30% too narrow, by our tests."], "structure": {"cell": {"a": 6.014, "b": 11.275, "c": 12.593, "beta": 92.23}, "sites": [["Sr", "8f", 0.231, 0.116, 0.4234], ["Sr", "8f", 0.2445, 0.2013, 0.8594], ["Ta", "8f", 0.2347, 0.4982, 0.3364], ["N", "4e", 0, 0.5822, 0.25], ["N", "4e", 0, 0.9998, 0.25], ["N", "8f", 0.1714, 0.3373, 0.3745], ["N", "8f", 0.2117, 0.0934, 0.0411]], "relaxed_in": "r²SCAN", "starting_structure": "a measured one from the Crystallography Open Database"}, "values": {"has_imaginary_modes": false, "highest_frequency_cm-1": 965, "optical_frequencies_at_gamma_cm-1": [43, 67, 70, 70, 82, 98, 98, 99, 100, 102, 104, 109, 123, 129, 132, 135, 135, 136, 138, 143, 144, 152, 157, 159, 163, 166, 166, 168, 174, 174, 175, 180, 189, 196, 209, 218, 229, 263, 266, 272, 283, 304, 307, 311, 318, 324, 343, 347, 356, 358, 369, 387, 392, 398, 404, 492, 494, 678, 679, 685, 704, 706, 727, 742, 788, 821, 835, 948, 955], "highest_longitudinal_frequency_at_gamma_cm-1": 965, "frequencies_at_zone_boundary_cm-1": {"q = (0, 0, 1/2)": [31, 31, 34, 34, 61, 61, 75, 75, 95, 95, 103, 103, 104, 104, 117, 117, 130, 130, 132, 132, 138, 138, 148, 148, 158, 158, 159, 159, 164, 164, 176, 176, 181, 181, 185, 185, 207, 207, 218, 218, 266, 266, 287, 287, 298, 298, 317, 317, 345, 345, 358, 358, 359, 359, 387, 387, 404, 404, 493, 493, 679, 679, 696, 696, 728, 728, 799, 799, 831, 831, 954, 954], "q = (1/2, 1/2, 0)": [45, 59, 64, 66, 77, 78, 83, 84, 92, 96, 99, 105, 107, 110, 113, 114, 115, 119, 121, 123, 127, 136, 144, 144, 146, 149, 161, 164, 168, 170, 175, 176, 183, 185, 203, 203, 205, 211, 252, 252, 258, 275, 276, 286, 287, 292, 298, 318, 336, 351, 352, 362, 372, 379, 390, 397, 400, 414, 493, 501, 680, 683, 698, 703, 713, 736, 753, 754, 866, 868, 949, 951], "q = (1/2, 1/2, 1/2)": [47, 60, 63, 67, 75, 77, 80, 82, 92, 99, 104, 106, 107, 110, 112, 115, 115, 120, 123, 124, 133, 133, 138, 143, 147, 153, 160, 162, 163, 167, 175, 176, 183, 185, 201, 203, 207, 214, 250, 251, 264, 267, 276, 288, 291, 294, 306, 311, 331, 346, 359, 360, 375, 381, 389, 394, 404, 410, 495, 499, 674, 692, 699, 702, 706, 745, 746, 754, 867, 867, 949, 950], "q = (1, 0, 0)": [53, 55, 65, 68, 79, 82, 88, 92, 95, 99, 100, 106, 108, 112, 113, 116, 124, 124, 129, 134, 138, 140, 142, 142, 148, 155, 158, 163, 166, 167, 167, 171, 171, 180, 180, 181, 191, 195, 210, 224, 247, 262, 272, 277, 294, 312, 315, 321, 346, 352, 355, 356, 362, 374, 376, 388, 388, 392, 492, 508, 678, 694, 704, 713, 740, 745, 753, 771, 833, 834, 948, 954], "q = (1, 0, 1/2)": [59, 59, 71, 71, 77, 77, 85, 85, 97, 97, 104, 104, 107, 107, 121, 121, 125, 125, 131, 131, 139, 139, 142, 142, 149, 149, 157, 157, 167, 167, 169, 169, 178, 178, 183, 183, 189, 189, 214, 214, 258, 258, 283, 283, 290, 290, 323, 323, 348, 348, 356, 356, 365, 365, 382, 382, 393, 393, 499, 499, 685, 685, 710, 710, 742, 742, 763, 763, 834, 834, 951, 951]}, "dispersion_cm-1": {"(ζ, 0, 0)": {"ζ = 0": [0, 0, 0, 43, 67, 70, 70, 82, 98, 98, 99, 101, 104, 106, 109, 123, 129, 132, 135, 136, 137, 142, 144, 152, 152, 157, 159, 163, 166, 166, 174, 174, 175, 175, 189, 190, 196, 209, 218, 229, 263, 267, 272, 283, 307, 311, 316, 321, 343, 347, 356, 358, 362, 369, 387, 392, 398, 404, 492, 494, 678, 679, 685, 706, 711, 727, 788, 821, 821, 835, 955, 959], "ζ = 1/2*": [43, 57, 62, 69, 75, 75, 83, 90, 91, 93, 102, 105, 106, 106, 110, 114, 115, 122, 123, 123, 130, 132, 136, 149, 155, 158, 160, 164, 165, 171, 171, 176, 179, 184, 201, 202, 208, 211, 251, 252, 259, 270, 280, 283, 291, 294, 295, 319, 337, 341, 359, 368, 374, 377, 386, 396, 400, 413, 494, 499, 681, 683, 702, 703, 713, 728, 750, 759, 866, 868, 949, 951], "ζ = 1": [53, 55, 65, 68, 79, 82, 88, 92, 95, 99, 100, 106, 108, 112, 113, 116, 124, 124, 129, 134, 138, 140, 142, 142, 148, 155, 158, 163, 166, 167, 167, 171, 171, 180, 180, 181, 191, 195, 210, 224, 247, 262, 272, 277, 294, 312, 315, 321, 346, 352, 355, 356, 362, 374, 376, 388, 388, 392, 492, 508, 678, 694, 704, 713, 740, 745, 753, 771, 833, 834, 948, 954]}, "(0, ζ, 0)": {"ζ = 0": [0, 0, 0, 43, 67, 70, 70, 82, 98, 98, 100, 101, 101, 104, 109, 124, 129, 132, 135, 135, 137, 138, 143, 145, 152, 159, 163, 166, 166, 168, 174, 174, 174, 180, 182, 189, 196, 209, 218, 232, 267, 272, 278, 283, 304, 307, 312, 318, 324, 343, 347, 357, 358, 369, 387, 392, 404, 405, 492, 508, 678, 679, 685, 704, 727, 742, 788, 803, 821, 835, 948, 955], "ζ = 1/2*": [31, 35, 52, 69, 71, 81, 86, 89, 90, 92, 98, 101, 104, 105, 120, 124, 124, 129, 130, 133, 135, 139, 139, 140, 149, 157, 158, 161, 163, 169, 173, 173, 176, 178, 185, 188, 195, 203, 214, 228, 257, 263, 272, 284, 295, 311, 316, 317, 334, 346, 355, 357, 363, 374, 383, 389, 392, 400, 492, 507, 677, 688, 693, 707, 732, 742, 774, 786, 827, 837, 948, 955], "ζ = 1": [53, 55, 65, 68, 79, 82, 88, 92, 95, 99, 100, 106, 108, 112, 113, 116, 124, 124, 129, 134, 138, 140, 142, 142, 148, 155, 158, 163, 166, 167, 167, 171, 171, 180, 180, 181, 191, 195, 210, 224, 247, 262, 272, 277, 294, 312, 315, 321, 346, 352, 355, 356, 362, 374, 376, 388, 388, 392, 492, 508, 678, 694, 704, 713, 740, 745, 753, 771, 833, 834, 948, 954]}, "(0, 0, ζ)": {"ζ = 0": [0, 0, 0, 43, 68, 70, 70, 82, 98, 98, 99, 101, 104, 109, 111, 123, 129, 132, 135, 135, 136, 137, 144, 145, 152, 157, 159, 163, 166, 167, 170, 174, 174, 175, 189, 196, 200, 209, 218, 229, 263, 269, 272, 283, 304, 307, 311, 320, 343, 347, 349, 356, 358, 369, 387, 392, 398, 406, 492, 494, 679, 680, 685, 706, 727, 729, 788, 815, 821, 835, 954, 955], "ζ = 1/4*": [17, 17, 31, 40, 52, 71, 79, 85, 87, 98, 100, 102, 104, 108, 112, 124, 129, 130, 133, 134, 136, 138, 146, 146, 154, 159, 159, 162, 163, 167, 172, 174, 176, 178, 187, 193, 202, 210, 218, 222, 264, 268, 281, 284, 296, 309, 314, 318, 344, 346, 352, 356, 358, 366, 387, 390, 400, 406, 493, 494, 679, 679, 689, 703, 727, 729, 791, 808, 826, 834, 954, 955], "ζ = 1/2": [31, 31, 34, 34, 61, 61, 75, 75, 95, 95, 103, 103, 104, 104, 117, 117, 130, 130, 132, 132, 138, 138, 148, 148, 158, 158, 159, 159, 164, 164, 176, 176, 181, 181, 185, 185, 207, 207, 218, 218, 266, 266, 287, 287, 298, 298, 317, 317, 345, 345, 358, 358, 359, 359, 387, 387, 404, 404, 493, 493, 679, 679, 696, 696, 728, 728, 799, 799, 831, 831, 954, 954]}}, "density_of_states": {"bin_width_cm-1": 50, "percent_of_modes": [2, 13, 19, 16, 6, 8, 6, 9, 2, 2, 1, 0, 0, 4, 5, 3, 1, 2, 1, 2]}, "mean_frequency_cm-1": 302, "mean_frequency_by_element_cm-1": {"Sr": 130, "Ta": 191, "N": 454}, "debye_temperature_of_the_mean_frequency_K": 579, "widest_gap_cm-1": 166, "branch_groups": [{"branches": 58, "range_cm-1": [0, 415], "kinetic_energy_percent": {"Sr": 41, "N": 40, "Ta": 19}}, {"branches": 2, "range_cm-1": [492, 508], "kinetic_energy_percent": {"N": 87, "Ta": 12}}, {"branches": 10, "range_cm-1": [674, 871], "kinetic_energy_percent": {"N": 93}}, {"branches": 2, "range_cm-1": [948, 965], "kinetic_energy_percent": {"N": 99}}], "zero_point_energy_meV_per_atom": 56.2, "vibrational_free_energy_meV_per_atom": {"50 K": 56, "100 K": 53, "200 K": 39, "298 K": 16, "600 K": -91, "1000 K": -290}, "vibrational_entropy_J_per_K_mol_atoms": {"50 K": 2.6, "100 K": 8.3, "200 K": 18.4, "298 K": 26.0, "600 K": 41.3, "1000 K": 53.6}, "isochoric_heat_capacity_J_per_K_mol_atoms": {"50 K": 5.3, "100 K": 11.4, "200 K": 17.4, "298 K": 20.3, "600 K": 23.4, "1000 K": 24.3}, "isochoric_specific_heat_at_298_K_J_per_g_K": 0.305, "mean_on_site_force_constant_N_per_m": {"Sr": 100, "Ta": 665, "N": 219}, "rms_displacement_along_one_axis_at_298_K_Å": {"Sr": 0.092, "Ta": 0.067, "N": 0.102}, "rms_displacement_along_one_axis_at_0_K_Å": {"Sr": 0.042, "Ta": 0.028, "N": 0.062}, "rms_displacement_by_axis_at_298_K_Å": {"Sr": {"a": 0.105, "b": 0.083, "c": 0.087}, "Ta": {"a": 0.066, "b": 0.067, "c": 0.066}, "N": {"a": 0.11, "b": 0.098, "c": 0.098}}}, "ground_state": {"method": "r²SCAN", "program": "dft", "energy_above_hull_meV_per_atom": 0, "magnetic_order": "none"}, "notes_on_the_results": {"notes": ["The zone's boundary is listed only where a wave doubles the cell. The softest mode there has 49% of its kinetic energy on Ta, 41% on Sr and 10% on N, and moves the atoms mostly along a. N moves furthest.", "The remaining notes are on the crystal's structure and ground state.", "An estimate puts this formula's other structure higher. It rests on a stored DFT result in the DFT code's r²SCAN+rVV10, shifted by a fit to the scale of the DFT code's r²SCAN. Only the shift depends on a structure that a learned potential relaxed."]}, "run_times": {"this_property": ["r²SCAN single point, 170 runs: from 14 s (24 atoms, 64 k-points) to 1.9 min (48 atoms, 32 k-points) on 16 vCPUs, summing to 1.8 h.", "r²SCAN DFPT permittivity and Born charges with their ground state (24 atoms, 40 k-points, 160-point k-mesh for the field's response in a reduced basis): 6.1 min on 16 vCPUs (AMD EPYC).", "phonopy, phonon spectrum and thermal properties from given force constants (24 atoms): 24 s on 4 vCPUs (Intel Xeon).", "phonopy, phonon density of states from given force constants (24 atoms): 9 s on 4 vCPUs (Intel Xeon).", "phonopy, phonon dispersion from given force constants (24 atoms): 2 s on 4 vCPUs (Intel Xeon).", "Together these used 30 vCPU-hours."]}}